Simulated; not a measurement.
{"material": "amorphous SiO₂/largely crystalline HfO₂ with an oxide layer of 75% Sc and 25% Sm", "family": "dipole layers between amorphous silica and largely crystalline hafnia", "design": {"dopant": "Sm", "codopant": "Sc", "share": 75}, "added_cations_1e14_per_cm2": {"Sc": 5.44, "Sm": 1.81}, "method": "Learned potentials made this structure. NEP89 quenched the two films, and PET-MAD relaxed them, and then, with every mass set to 25 u, melted the middle of the stack at 5000 K, held it at 3200 K for 4.5 ps, cooled it to 1400 K in 9 ps and then to 100 K, and relaxed it. r²SCAN in our DFT code at 500 eV (PAW, Γ point, dipole correction) then relaxed it for up to 12 steps, towards 0.12 eV/Å. Atoms tagged 0 stayed where the potentials put them, and those tagged 2 moved as one body. The undoped stacks' and crystalline oxides' values were calculated beforehand in our DFT code, with the same PAW files. A threshold shift is the vacuum step of a blank, which is the same stack with a layer of HfO₂, less this stack's. The learned potential is poor for open 4f shells, so it melted Y in place of Sm, and only the DFT relaxation tells the two apart. There Sm is trivalent, with its 4f electrons held in the core, so their levels are left out of the gap.", "check_against_measurements": "This method missed its check: for six elements, differences between mean shifts were 0.32 V off, where 0.25 was allowed and predicting no change gives 0.44. That supports a large change's direction, and not its size. The other quantities are unchecked. Measured with Sc alone, in other stacks: −0.05 V for a whole film of its oxide, with fixed charge taken out (Adachi et al., ECS Transactions 11(4), 157, 2007). No measured shift was compared for Sm.", "limits": "There is no silicon channel, gate metal or fixed charge, and the layer was put at the interface by hand. The potentials have no explicit long-range electrostatics. PET-MAD's energies favour large dipoles more than r²SCAN's do, so it probably exaggerates differences between layers. The slab's free faces can set its gap. The melt's height is fixed by an assumed volume for each oxide, which the added thickness mostly repeats.", "note": "This is one small glass. Its step scatters from glass to glass by 0.6 to 1.2 V, depending on the layer, so only the mean of many is a prediction. A state's shares are as our DFT code divides it among the atoms, and another division would give other shares.", "caution": "Some of these results are doubtful; see the notes after them.", "zero_of_the_shifts": "The blank only adds HfO₂ to HfO₂, which should shift nothing, yet its vacuum step lies 0.26 ± 0.05 V from that of the stack with no layer, for an unknown cause. So the zero of these shifts is unsure by about that much, and those from the blank were mostly more negative than the measured ones. This layer's mean shift is negative from the blank and positive from the stack with no layer, so the calculation doesn't show which way it moves a threshold.", "threshold_shift_of_all_cells_V": {"mean": -0.193, "standard_error": 0.064, "cells": 128, "mean_from_the_stack_with_no_layer": 0.072}, "r2SCAN": {"vacuum_step_hafnia_less_silica_eV": -1.745, "slab_gap_eV": 4.237, "highest_filled_state_shares": {"O": 0.95, "Si": 0.01, "Hf": 0.04, "Sm": 0.0, "Sc": 0.0}, "lowest_empty_state_shares": {"O": 0.39, "Si": 0.0, "Hf": 0.56, "Sm": 0.0, "Sc": 0.04}, "threshold_shift_V": -0.113, "largest_force_left_eV_per_angstrom": 0.063, "dopants": {"Sc": {"effective_coordination_number": 4.92, "oxygen_bond_angstrom": 2.077, "share_of_its_oxygens_on_Si": 0.24, "share_of_its_oxygens_on_Hf": 0.76}, "Sm": {"effective_coordination_number": 4.9, "oxygen_bond_angstrom": 2.276, "share_of_its_oxygens_on_Si": 0.73, "share_of_its_oxygens_on_Hf": 0.27}}, "Si_O_Si_bridges": 42, "oxygens_on_one_Si": 12, "O_O_bonds": 0}, "structure_from_the_learned_potentials": {"cell_angstrom": [10.5, 10.5, 29.0], "elements": "O O Si O Si O O O O O Si Si O O O O O O O Si O O Si O O O O O Si O O O O Si O Si O Si O O Si O O O Si O O O Si O Si Si Si Si Si O O O O O O O O O Si Si Si Si O Si O Si Hf O O O Hf Hf O O O O O O Hf Hf O O O O O O O O O O O O O O O Hf Hf O O Hf Hf O O Hf Hf O O O Hf O O Hf Hf Hf O Hf O O O O O Hf O O Hf Hf O Hf O O O O Hf Hf O O Hf Hf O O O O O Sm Sc Sc O O O O Sm O Sc O Sc O Sc Sc", "tags": "00010011011110000011101100110101000001010110010010111111110011111000000011221221212122212111122122222211211112222122112211212112221121111212111211111111111111111111", "positions_angstrom": [[3.497, 2.172, 6.353], [4.709, 10.22, 8.68], [0.591, 2.062, 8.715], [7.597, 2.701, 9.509], [2.102, 1.363, 6.363], [1.678, 7.81, 5.255], [0.853, 2.061, 10.288], [4.438, 1.217, 13.2], [9.574, 1.588, 8.371], [8.433, 0.474, 10.649], [6.852, 4.088, 9.886], [0.425, 5.669, 11.74], [5.438, 3.913, 10.693], [1.025, 2.388, 5.698], [9.637, 4.157, 6.446], [4.038, 8.484, 5.907], [7.383, 0.137, 8.322], [5.687, 0.768, 6.513], [4.755, 6.635, 10.925], [4.339, 5.017, 11.142], [0.02, 5.94, 10.182], [10.448, 8.305, 8.988], [4.763, 1.01, 9.684], [7.645, 5.024, 10.975], [1.365, 6.654, 7.636], [8.922, 6.267, 8.067], [8.442, 7.408, 10.526], [2.376, 7.772, 9.886], [2.509, 8.99, 6.013], [1.832, 9.478, 15.214], [2.26, 10.498, 5.488], [3.452, 1.019, 10.586], [4.19, 7.248, 8.284], [8.236, 1.189, 9.19], [9.948, 6.637, 5.72], [6.011, 10.142, 7.654], [7.526, 5.428, 6.026], [3.634, 6.767, 9.709], [5.747, 3.474, 6.428], [6.629, 9.42, 12.117], [4.978, 2.168, 6.968], [9.483, 5.953, 12.6], [0.692, 4.095, 11.947], [4.911, 2.234, 8.611], [9.001, 5.64, 6.575], [7.16, 7.049, 12.921], [5.216, 6.1, 6.388], [1.629, 1.094, 7.912], [0.821, 2.51, 11.833], [0.963, 3.523, 8.075], [6.278, 8.405, 13.356], [9.547, 6.986, 9.394], [7.17, 0.398, 11.694], [3.186, 0.792, 12.158], [8.103, 6.385, 11.766], [3.208, 5.178, 9.936], [3.919, 4.645, 12.65], [2.332, 2.186, 12.519], [6.573, 4.87, 8.481], [2.074, 9.091, 7.566], [0.336, 7.49, 14.523], [5.966, 0.992, 10.752], [10.311, 1.641, 12.662], [2.515, 9.919, 12.46], [0.387, 8.734, 15.547], [6.244, 4.941, 6.874], [4.938, 7.596, 6.916], [1.471, 7.997, 8.561], [6.199, 8.6, 7.188], [1.042, 6.544, 6.037], [1.518, 5.007, 5.753], [0.704, 3.779, 6.473], [7.767, 6.238, 17.909], [4.534, 5.093, 20.098], [6.254, 6.479, 21.929], [9.754, 3.956, 21.74], [6.027, 3.726, 19.59], [8.003, 5.364, 22.222], [7.999, 9.243, 23.675], [9.285, 2.433, 18.851], [6.253, 3.954, 21.738], [7.869, 4.827, 19.934], [2.753, 6.478, 21.931], [9.39, 10.154, 17.976], [4.503, 5.364, 22.221], [1.002, 0.116, 22.207], [8.006, 6.804, 23.742], [10.194, 3.644, 14.972], [9.752, 1.235, 21.921], [4.451, 7.916, 19.967], [7.973, 10.162, 20.208], [7.629, 1.464, 15.816], [2.733, 2.825, 15.368], [4.5, 9.244, 23.679], [4.503, 6.803, 23.745], [1.072, 5.113, 20.14], [6.25, 9.207, 21.726], [4.501, 3.99, 23.69], [9.753, 6.481, 21.92], [4.501, 1.548, 23.736], [9.753, 9.21, 21.724], [6.254, 7.953, 23.312], [1.206, 6.627, 18.046], [4.644, 10.375, 19.96], [2.753, 9.204, 21.725], [3.937, 3.099, 13.873], [9.804, 4.162, 19.606], [6.498, 2.33, 18.199], [0.978, 7.97, 19.665], [1.002, 5.364, 22.22], [9.753, 7.952, 23.306], [1.004, 3.99, 23.692], [1.002, 1.547, 23.738], [6.077, 4.827, 17.862], [2.753, 7.953, 23.312], [2.752, 1.231, 21.92], [0.891, 5.536, 16.283], [6.89, 3.307, 16.477], [9.753, 2.697, 23.319], [6.252, 2.697, 23.318], [1.238, 3.035, 18.538], [7.95, 9.464, 16.504], [8.001, 3.99, 23.694], [6.781, 9.317, 14.724], [2.751, 3.954, 21.736], [8.176, 7.693, 19.43], [9.774, 5.711, 18.346], [4.501, 0.115, 22.206], [0.998, 6.803, 23.742], [6.252, 1.231, 21.923], [9.65, 9.005, 19.662], [2.752, 3.922, 19.584], [8.002, 1.548, 23.74], [2.801, 9.13, 19.493], [2.934, 7.793, 17.951], [0.665, 1.45, 16.415], [0.851, 0.058, 19.998], [1.001, 9.243, 23.678], [0.222, 1.171, 18.381], [8.002, 0.118, 22.206], [8.147, 4.834, 16.283], [6.462, 9.983, 17.86], [6.319, 8.897, 19.598], [2.752, 2.697, 23.316], [6.118, 7.403, 18.101], [0.396, 8.187, 17.066], [4.261, 2.615, 19.341], [2.748, 0.191, 18.047], [1.633, 6.516, 12.294], [9.533, 1.515, 14.568], [2.629, 0.602, 16.112], [1.158, 3.556, 16.33], [9.642, 9.809, 15.298], [8.291, 7.546, 16.473], [2.824, 5.207, 18.082], [7.428, 1.189, 13.084], [2.542, 8.054, 13.459], [5.656, 3.157, 14.894], [6.055, 0.831, 14.616], [4.629, 0.833, 16.127], [4.423, 6.526, 18.537], [4.738, 8.089, 13.608], [9.816, 5.659, 15.087], [4.933, 0.913, 18.202]]}, "structure_after_r2SCAN": {"cell_angstrom": [10.5, 10.5, 29.0], "elements": "O O Si O Si O O O O O Si Si O O O O O O O Si O O Si O O O O O Si O O O O Si O Si O Si O O Si O O O Si O O O Si O Si Si Si Si Si O O O O O O O O O Si Si Si Si O Si O Si Hf O O O Hf Hf O O O O O O Hf Hf O O O O O O O O O O O O O O O Hf Hf O O Hf Hf O O Hf Hf O O O Hf O O Hf Hf Hf O Hf O O O O O Hf O O Hf Hf O Hf O O O O Hf Hf O O Hf Hf O O O O O Sm Sc Sc O O O O Sm O Sc O Sc O Sc Sc", "tags": "00010011011110000011101100110101000001010110010010111111110011111000000011221221212122212111122122222211211112222122112211212112221121111212111211111111111111111111", "positions_angstrom": [[3.497, 2.172, 6.353], [4.709, 10.22, 8.68], [0.591, 2.062, 8.715], [7.584, 2.685, 9.512], [2.102, 1.363, 6.363], [1.678, 7.81, 5.255], [0.864, 2.008, 10.264], [4.299, 1.158, 13.122], [9.574, 1.588, 8.371], [8.382, 0.441, 10.636], [6.815, 4.059, 9.869], [0.32, 5.57, 11.694], [5.404, 3.873, 10.673], [1.025, 2.388, 5.698], [9.637, 4.157, 6.446], [4.038, 8.484, 5.907], [7.383, 0.137, 8.322], [5.687, 0.768, 6.513], [4.724, 6.578, 10.903], [4.288, 4.966, 11.098], [-0.034, 5.897, 10.144], [10.448, 8.305, 8.988], [4.723, 1.012, 9.665], [7.604, 4.995, 10.948], [1.365, 6.654, 7.636], [8.922, 6.267, 8.067], [8.412, 7.4, 10.501], [2.368, 7.743, 9.887], [2.509, 8.99, 6.013], [1.585, 9.399, 15.127], [2.26, 10.498, 5.488], [3.385, 1.039, 10.522], [4.19, 7.248, 8.284], [8.236, 1.189, 9.19], [9.948, 6.637, 5.72], [6.011, 10.142, 7.654], [7.526, 5.428, 6.026], [3.615, 6.728, 9.682], [5.747, 3.474, 6.428], [6.558, 9.346, 12.002], [4.978, 2.168, 6.968], [9.397, 5.902, 12.551], [0.482, 3.992, 11.904], [4.911, 2.234, 8.611], [9.001, 5.64, 6.575], [7.093, 6.998, 12.873], [5.216, 6.1, 6.388], [1.629, 1.094, 7.912], [0.703, 2.426, 11.796], [0.963, 3.523, 8.075], [6.181, 8.344, 13.242], [9.535, 6.99, 9.381], [7.096, 0.34, 11.64], [3.067, 0.763, 12.072], [8.041, 6.362, 11.711], [3.188, 5.136, 9.867], [3.829, 4.593, 12.594], [2.207, 2.141, 12.483], [6.573, 4.87, 8.481], [2.074, 9.091, 7.566], [0.115, 7.412, 14.385], [5.902, 0.987, 10.745], [10.198, 1.482, 12.522], [2.367, 9.902, 12.345], [0.147, 8.632, 15.426], [6.244, 4.941, 6.874], [4.938, 7.596, 6.916], [1.471, 7.997, 8.561], [6.199, 8.6, 7.188], [1.042, 6.544, 6.037], [1.518, 5.007, 5.753], [0.704, 3.779, 6.473], [7.508, 6.115, 17.71], [4.245, 4.973, 19.916], [5.959, 6.32, 21.748], [9.459, 3.797, 21.558], [5.745, 3.606, 19.423], [7.709, 5.205, 22.04], [7.704, 9.084, 23.494], [9.054, 2.325, 18.604], [5.959, 3.796, 21.556], [7.594, 4.686, 19.763], [2.458, 6.32, 21.75], [9.155, 10.07, 17.82], [4.208, 5.206, 22.04], [0.707, -0.043, 22.026], [7.712, 6.645, 23.56], [10.014, 3.608, 14.805], [9.458, 1.077, 21.74], [4.16, 7.783, 19.78], [7.685, 10.021, 20.025], [7.374, 1.299, 15.774], [2.56, 2.783, 15.282], [4.206, 9.085, 23.498], [4.208, 6.644, 23.563], [0.794, 4.987, 19.956], [5.956, 9.048, 21.545], [4.207, 3.831, 23.509], [9.459, 6.322, 21.738], [4.206, 1.389, 23.555], [9.459, 9.051, 21.543], [5.959, 7.795, 23.131], [0.931, 6.501, 17.9], [4.346, 10.238, 19.786], [2.458, 9.046, 21.544], [3.775, 3.038, 13.798], [9.526, 4.031, 19.422], [6.245, 2.182, 18.101], [0.7, 7.844, 19.516], [0.707, 5.205, 22.039], [9.459, 7.793, 23.125], [0.709, 3.831, 23.511], [0.708, 1.389, 23.557], [5.827, 4.68, 17.684], [2.458, 7.794, 23.131], [2.457, 1.072, 21.739], [0.65, 5.48, 16.125], [6.691, 3.168, 16.388], [9.458, 2.538, 23.138], [5.958, 2.538, 23.136], [0.992, 2.915, 18.375], [7.728, 9.366, 16.392], [7.707, 3.831, 23.513], [6.616, 9.255, 14.602], [2.456, 3.796, 21.555], [7.921, 7.578, 19.22], [9.503, 5.582, 18.173], [4.206, -0.044, 22.024], [0.703, 6.644, 23.56], [5.958, 1.072, 21.742], [9.384, 8.892, 19.484], [2.488, 3.806, 19.412], [7.708, 1.389, 23.559], [2.511, 9.005, 19.318], [2.646, 7.682, 17.777], [0.451, 1.387, 16.244], [0.574, -0.072, 19.84], [0.707, 9.084, 23.497], [0.022, 1.05, 18.198], [7.708, -0.041, 22.025], [7.922, 4.7, 16.127], [6.186, 9.836, 17.704], [6.048, 8.747, 19.42], [2.458, 2.538, 23.134], [5.851, 7.255, 17.942], [0.108, 8.068, 16.94], [3.98, 2.493, 19.16], [2.41, 0.107, 17.895], [1.571, 6.344, 12.238], [9.312, 1.434, 14.445], [2.378, 0.544, 15.959], [0.947, 3.508, 16.191], [9.407, 9.691, 15.176], [8.03, 7.427, 16.294], [2.551, 5.074, 17.889], [7.298, 1.11, 13.045], [2.412, 7.985, 13.374], [5.486, 3.025, 14.809], [5.847, 0.734, 14.532], [4.379, 0.704, 16.0], [4.136, 6.408, 18.34], [4.648, 8.012, 13.481], [9.58, 5.602, 14.927], [4.676, 0.79, 18.058]]}, "notes_on_the_results": {"known_limit": "Where our DFT code holds a lanthanide's 4f shell in the core, it uses pslibrary's PAW files with an added f projector. That projector was set by agreement with VASP, so a repeat in VASP isn't wholly independent. "}, "run_times": ["melt and quench of 2 cells with the learned potential PET-MAD, 64 runs (164 atoms): 2,531 to 5,647 s each on 4 vCPUs (AMD EPYC, Intel Xeon).", "r²SCAN relaxation in our DFT code, 128 runs (164 atoms): 131 to 772 s each on 16 vCPUs (AMD EPYC, Intel Xeon).", "HSE06 single point in our DFT code, 4 runs (164 atoms): 539 to 1,003 s each on 16 vCPUs (AMD EPYC, Intel Xeon)."]}